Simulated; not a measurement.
{"formula": "K3LiPu2S6", "space_group": "C2/m", "property": "relaxed structure and formation energy", "method": {"name": "r²SCAN+rVV10", "program": "dft", "known_error": "On compounds of Pa to Cm in our tests, with or without rVV10, it missed over 50 measured formation enthalpies by 0.07 to 0.08 eV per atom and 147 volumes by 2.2% on average."}, "notes": ["A learned potential took the relaxation's first steps, and DFT finished it. No distortion of lower symmetry was looked for, except any that an order of spins or orbitals brings, so the crystal may be unstable against one.", "The values with spin–orbit coupling rest on a further run, with no atom moved and the spins started along c. All the others leave it out. With Pa to Cm we haven't tested the coupling's effect on the formation energy against measurement, and it can differ much between functionals and between programs.", "The hull is built from a list of measured and predicted phases of these elements, in the same method. Most of those were relaxed by a learned potential and then loosely by DFT, which in a few left the potential's cell as it was.", "In our tests the cohesive energies of Th to Cm missed by up to 1 eV per atom.", "The density takes Pu's mass number as 244.", "A label such as K1 counts that element's sites, in the structure's order.", "Our list of phases has no other structure of this formula, so none was compared.", "A partly filled 5f shell has several states in r²SCAN, and a calculation can end in one that is up to 0.1 eV per atom above the lowest, with another gap and another ranking of the magnetic orders.", "The moments on plutonium are the spins alone, without the orbital moment, which opposes the spin and is usually as large or larger. The real moments on plutonium, and their order, may be quite different, or they may vanish. With five 5f electrons plutonium's real moment is about 1 μB at most, and with six it is zero, so a larger spin here doesn't mean a larger real moment.", "Plutonium has no stable isotope, so this crystal is radioactive.", "r²SCAN+rVV10 can choose the wrong magnetic order, or give one to a crystal that really has none."], "caution": "Some of these results are doubtful; see the notes after them.", "values": {"formation_energy_eV_per_atom": -1.716, "energy_above_hull_meV_per_atom": 7, "cohesive_energy_eV_per_atom": 4.24, "band_gap_eV": 0.59, "gap_is_direct": false, "least_direct_gap_eV": 0.62, "density_g_per_cm3": 4.41, "volume_Å3_per_atom": 25.26, "magnetic_order": "ferromagnetic", "kind_of_order_is_decided_in_this_method": false, "net_moment_μB_per_formula_unit": 8.0, "formation_energy_with_spin_orbit_eV_per_atom": -1.731, "band_gap_with_spin_orbit_eV": 0.49, "dimensions_of_bonding": 3, "is_polar": false, "nearest_neighbours_Å": {"Pu–S": 2.7, "Li–S": 2.79, "K–S": 3.12}, "neighbours": {"K1": "6 S (2 at 3.12 and 4 at 3.21 Å) [KS₆ octahedron, angles 77 to 103°]", "K2": "6 S (2 at 3.14, 2 at 3.16 and 2 at 3.19 Å) [KS₆ octahedron, angles 76 to 104°]", "Li": "6 S (2 at 2.79 and 4 at 2.84 Å) [LiS₆ octahedron, angles 83 to 97°]", "Pu": "6 S at 2.70 Å [PuS₆ octahedron, angles 82 to 95°]", "S1": "2 Pu at 2.70 Å, 1 Li at 2.79 Å and 3 K (1 at 3.12 and 2 at 3.16 Å)", "S2": "2 Pu at 2.70 Å, 1 Li at 2.84 Å and 3 K (1 at 3.14, 1 at 3.19 and 1 at 3.21 Å)"}, "shortest_distances_of_other_pairs_Å": {"K–K": 3.87}, "lowest_mixture_of_other_formulas": [{"formula": "K2PuS3", "space_group": "C2/m", "share_of_atoms": 0.583, "formation_energy_eV_per_atom": -1.732, "structure_is_from": "Alexandria"}, {"formula": "KPuS2", "space_group": "R-3m", "share_of_atoms": 0.167, "formation_energy_eV_per_atom": -1.972, "structure_is_by_analogy": true}, {"formula": "Li2S", "space_group": "Fm-3m", "share_of_atoms": 0.125, "formation_energy_eV_per_atom": -1.511, "structure_is_from": "the Materials Project"}, {"formula": "KPu2S6", "space_group": "Immm", "share_of_atoms": 0.125, "formation_energy_eV_per_atom": -1.563, "structure_is_by_analogy": true}], "energy_above_that_mixture_meV_per_atom": 7}, "structure": {"cell": {"a": 6.922, "b": 12.177, "c": 7.563, "beta": 108.02}, "sites": [["K", "2a", 0, 0, 0], ["K", "4g", 0, 0.3412, 0], ["Li", "2d", 0, 0.5, 0.5], ["Pu", "4h", 0, 0.1669, 0.5], ["S", "4i", 0.2208, 0, 0.6977], ["S", "8j", 0.2412, 0.3254, 0.7032]], "relaxed_in": "r²SCAN+rVV10", "before_relaxation": {"source": "a calculated one from the Alexandria database", "space_group": "C2/m", "cell": {"a": 6.997, "b": 12.126, "c": 7.628, "beta": 107.69}, "sites": [["K", "2a", 0, 0, 0], ["K", "4g", 0, 0.3399, 0], ["Li", "2d", 0, 0.5, 0.5], ["Pu", "4h", 0, 0.1671, 0.5], ["S", "4i", 0.2177, 0, 0.6953], ["S", "8j", 0.2405, 0.3254, 0.698]]}}, "notes_on_the_results": {"notes": ["Through its 6 S, Li shares edges with 6 Pu. Through its 6 S, Pu shares edges with 3 Li and 3 Pu. That count leaves out K.", "The formation energy is relative to bcc K, bcc Li, distorted δ-Pu (not its usual form, antiferromagnetic in r²SCAN+rVV10, unlike the real metal) and orthorhombic S₈.", "The magnetic order is undecided, since the lowest states are too close to rank with confidence.", "The band gap is indirect, from the zone-boundary point k = (0, 1, 0) to Γ. Both edges of the gap belong to the majority spin. The least direct gap within one spin lies at the zone-boundary point k = (0, 1, 0). r²SCAN puts the filled 5f levels of plutonium too high and the empty ones too low, so the real gap may be much wider than r²SCAN's. Here k is in the reciprocal axes of the conventional cell.", "Spin–orbit coupling changes the gap by at most a third, and on average narrows the direct gaps by under a third of the least one, so the bands are taken not to be inverted by it."]}, "run_times": {"relaxation_and_ground_state": ["The learned potential PET-OMat, first guess at the structure, which DFT may not use (12 atoms): 9 s on 4 vCPUs (AMD EPYC).", "r²SCAN+rVV10 single point (12 atoms, 40 k-points, spin-polarised): 7.6 min on 4 vCPUs (Intel Xeon).", "r²SCAN+rVV10 single point, 15 runs (spin-polarised): from 26 s (12 atoms, 80 k-points, light settings) to 15 min (48 atoms, 20 k-points, light settings) on 16 vCPUs, summing to 28 min.", "r²SCAN+rVV10 relaxation, 4 runs (spin-polarised): from 51 s (12 atoms, 160 k-points, 2 steps) to 2.8 min (24 atoms, 80 k-points, 2 steps) on 16 vCPUs, summing to 7.3 min.", "r²SCAN+rVV10 single point with band energies, 3 runs (12 atoms, spin-polarised): from 51 s (36 k-points, bands at 19 k-points) to 86 s (160 k-points, bands at 15 k-points) on 16 vCPUs, summing to 3.4 min.", "r²SCAN+rVV10+SOC single point with band energies, 2 runs (12 atoms, 36 k-points): 3.1 min (bands at 19 k-points) and 4.3 min (with a search for the band edges over many further k-points) on 16 vCPUs.", "Together these used 13 vCPU-hours."]}}